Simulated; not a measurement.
{"formula": "BeSeO3", "space_group": "Pbca", "property": "spin–orbit splittings at the band edges", "method": {"name": "r²SCAN with spin–orbit coupling", "program": "dft", "known_error": "In our tests on 11 semiconductors with no atom heavier than tellurium, r²SCAN's split-off energies were typically 5% under the measured ones (in Carrier and Wei, arXiv:cond-mat/0403409), while its gaps are usually too narrow, and its spin splittings have had only one test against measurement (Sakano et al., arXiv:1205.3005)."}, "notes": ["The bands, and so the gap, were made self-consistent with spin–orbit coupling, with no atom moved.", "The crystal has an inversion, which with time reversal keeps every level twofold, so no band's spins are split.", "Coordinates of k are in the reciprocal axes of the conventional cell.", "The remaining notes are on the crystal's structure and ground state.", "The gap in r²SCAN is typically 20 to 30% too narrow, by our tests."], "structure": {"cell": {"a": 6.825, "b": 6.922, "c": 10.215}, "sites": [["Be", "8c", 0.0888, 0.0808, 0.0862], ["Se", "8c", 0.0315, 0.1387, 0.3566], ["O", "8c", 0.0154, 0.7063, 0.3001], ["O", "8c", 0.02, 0.1373, 0.9353], ["O", "8c", 0.1827, 0.5427, 0.0964]], "relaxed_in": "r²SCAN", "starting_structure": "a guess, made by putting other elements into another crystal's structure, and relaxing or resizing it with learned potentials"}, "values": {"r²SCAN_gap_without_the_coupling_eV": 5.09, "r²SCAN_gap_with_the_coupling_eV": 5.08, "valence_top_at": "near k = (0.46, 0.37, 0)", "conduction_bottom_at": "Γ", "valence_spin_splitting_meV": 0, "valence_spin_splitting_coefficient_α_eV_Å": 0, "conduction_spin_splitting_meV": 0, "conduction_spin_splitting_coefficient_α_eV_Å": 0}, "ground_state": {"method": "r²SCAN", "program": "dft", "energy_above_hull_meV_per_atom": 0, "magnetic_order": "none"}, "notes_on_the_results": {"notes": ["Without the coupling, neither edge is a threefold level that lies clear of the other bands, so no split-off energy is given."]}, "run_times": {"this_property": ["r²SCAN+SOC single point with band energies (40 atoms, 24 k-points, with a search for the band edges over many further k-points): 17 s on 16 vCPUs (AMD EPYC)."]}}